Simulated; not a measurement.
{"series": "The ions of FeIₙ, in the gas", "what_changes": "the number of I ligands, n", "about": "These values are gathered from the members' own records, and the series may have further members that aren't given here. A pair of members is compared in the methods that have both. The methods disagree on it if two put it in opposite orders, each by more than any stated margin, and it's otherwise too close to tell if one is within that margin. Signs are counted likewise. A percentage is null where the mean size is within the margin. Agreement between methods doesn't show that they're right.", "quantities": [{"quantity": "the vertical ionisation energy, in eV", "methods_and_checks": ["Single points in PySCF, in a triple-zeta basis with diffuse functions (quadruple zeta for CCSD(T)), on ωB97X-D3(BJ) structures, with a shared spin–orbit shift and, unless the value is vertical, zero-point energy. A member may never have been made. The check that follows covers only the members that are marked as within it. On 24 measured vertical ionisation energies of transition metals' compounds (d⁰ and d¹⁰ halides and oxides, metallocenes and two carbonyls), ωB97M-V is off by a mean of 0.22 eV (2.3%), which passes the limit of 5% that was set beforehand, as do its trends."], "members": [{"member": "FeI", "note": "The methods disagree on the spin of FeI: the quartet is lower in ωB97M-V, by up to 0.26 eV. The relaxed FeI is taken as the sextet in every method.", "ωB97M-V": 7.62, "PBE0-D3(BJ)": 7.69, "r²SCAN-D4": 7.68, "B2GP-PLYP-D3(BJ)": 7.72, "CCSD(T)": 7.76}, {"member": "FeI2", "note": "ωB97M-V is 0.44 eV from CCSD(T) for this value, so the main value is unsure.", "ωB97M-V": 9.6, "PBE0-D3(BJ)": 9.09, "r²SCAN-D4": 8.64, "B2GP-PLYP-D3(BJ)": 9.19, "CCSD(T)": 9.16}, {"member": "FeI3", "ωB97M-V": 9.17, "PBE0-D3(BJ)": 8.97, "r²SCAN-D4": 8.89, "B2GP-PLYP-D3(BJ)": 8.95, "CCSD(T)": 9.15}], "agreement": {"margin": 0.05, "all methods": {"on_each_member's_sign": {"agree": 3, "disagree": 0}, "on_each_pair's_order": {"agree": 2, "disagree": 1}}, "PBE0-D3(BJ) against ωB97M-V": {"on_each_member's_sign": {"agree": 3, "disagree": 0}, "on_each_pair's_order": {"agree": 3, "disagree": 0}, "mean_difference": -0.213, "mean_absolute_difference_as_percent_of_the_mean_size": 3.0, "mean_absolute_difference_in_changes_between_members_as_percent_of_their_mean_size": 29.3}, "r²SCAN-D4 against ωB97M-V": {"on_each_member's_sign": {"agree": 3, "disagree": 0}, "on_each_pair's_order": {"agree": 2, "disagree": 1}, "mean_difference": -0.393, "mean_absolute_difference_as_percent_of_the_mean_size": 4.9, "mean_absolute_difference_in_changes_between_members_as_percent_of_their_mean_size": 51.5}, "B2GP-PLYP-D3(BJ) against ωB97M-V": {"on_each_member's_sign": {"agree": 3, "disagree": 0}, "on_each_pair's_order": {"agree": 3, "disagree": 0}, "mean_difference": -0.177, "mean_absolute_difference_as_percent_of_the_mean_size": 2.8, "mean_absolute_difference_in_changes_between_members_as_percent_of_their_mean_size": 25.8}, "CCSD(T) against ωB97M-V": {"on_each_member's_sign": {"agree": 3, "disagree": 0}, "on_each_pair's_order": {"agree": 2, "disagree": 0, "too_close_to_tell": 1}, "mean_difference": -0.107, "mean_absolute_difference_as_percent_of_the_mean_size": 2.3, "mean_absolute_difference_in_changes_between_members_as_percent_of_their_mean_size": 29.3}}}, {"quantity": "the adiabatic ionisation energy, in eV", "methods_and_checks": ["Single points in PySCF, in a triple-zeta basis with diffuse functions (quadruple zeta for CCSD(T)), on ωB97X-D3(BJ) structures, with a shared spin–orbit shift and, unless the value is vertical, zero-point energy. A member may never have been made. Each ion has the lowest form that any start reached. Other isomers weren't searched for, and may lie lower. The check that follows covers only the members that are marked as within it. On 23 measured adiabatic ionisation energies of transition metals' compounds (small oxides, carbonyls, Cp compounds and three monofluorides), ωB97M-V is off by a mean of 0.22 eV (2.9%), which passes the limit of 5% that was set beforehand, as do its trends."], "members": [{"member": "FeI", "note": "The methods disagree on the spin of FeI: the quartet is lower in ωB97M-V, by up to 0.26 eV. The relaxed FeI is taken as the sextet in every method.", "ωB97M-V": 7.52, "PBE0-D3(BJ)": 7.61, "r²SCAN-D4": 7.57, "B2GP-PLYP-D3(BJ)": 7.66, "CCSD(T)": 7.68}, {"member": "FeI2", "note": "ωB97M-V is 0.41 eV from CCSD(T) for this value, so the main value is unsure. The quartet of FeI2⁺ lies too close to its sextet to be sure of its spin.", "ωB97M-V": 9.54, "PBE0-D3(BJ)": 9.12, "r²SCAN-D4": 8.63, "B2GP-PLYP-D3(BJ)": 9.16, "CCSD(T)": 9.14}, {"member": "FeI3", "note": "FeI3⁺ has 1 new I–I contact at a bonding distance (2.66 Å). So this value isn't comparable with an intact ion's. ωB97M-V is 0.36 eV from CCSD(T) for this value, so the main value is unsure. In r²SCAN-D4 the adiabatic ionisation energy is above the vertical one, by up to 0.52 eV in electronic energy, which a method's own lowest structures and states couldn't give. These are single points on ωB97X-D3(BJ)'s, so at least one of the two values is poor there.", "ωB97M-V": 8.75, "PBE0-D3(BJ)": 9.01, "r²SCAN-D4": 9.55, "B2GP-PLYP-D3(BJ)": 8.95, "CCSD(T)": 9.12}], "agreement": {"margin": 0.05, "all methods": {"on_each_member's_sign": {"agree": 3, "disagree": 0}, "on_each_pair's_order": {"agree": 2, "disagree": 1}}, "PBE0-D3(BJ) against ωB97M-V": {"on_each_member's_sign": {"agree": 3, "disagree": 0}, "on_each_pair's_order": {"agree": 3, "disagree": 0}, "mean_difference": -0.0233, "mean_absolute_difference_as_percent_of_the_mean_size": 3.0, "mean_absolute_difference_in_changes_between_members_as_percent_of_their_mean_size": 33.7}, "r²SCAN-D4 against ωB97M-V": {"on_each_member's_sign": {"agree": 3, "disagree": 0}, "on_each_pair's_order": {"agree": 2, "disagree": 1}, "mean_difference": -0.02, "mean_absolute_difference_as_percent_of_the_mean_size": 6.8, "mean_absolute_difference_in_changes_between_members_as_percent_of_their_mean_size": 84.7}, "B2GP-PLYP-D3(BJ) against ωB97M-V": {"on_each_member's_sign": {"agree": 3, "disagree": 0}, "on_each_pair's_order": {"agree": 3, "disagree": 0}, "mean_difference": -0.0133, "mean_absolute_difference_as_percent_of_the_mean_size": 2.8, "mean_absolute_difference_in_changes_between_members_as_percent_of_their_mean_size": 28.7}, "CCSD(T) against ωB97M-V": {"on_each_member's_sign": {"agree": 3, "disagree": 0}, "on_each_pair's_order": {"agree": 2, "disagree": 0, "too_close_to_tell": 1}, "mean_difference": 0.0433, "mean_absolute_difference_as_percent_of_the_mean_size": 3.6, "mean_absolute_difference_in_changes_between_members_as_percent_of_their_mean_size": 38.1}}}, {"quantity": "the adiabatic electron affinity, in eV", "methods_and_checks": ["Single points in PySCF, in a triple-zeta basis with diffuse functions (quadruple zeta for CCSD(T)), on ωB97X-D3(BJ) structures, with a shared spin–orbit shift and, unless the value is vertical, zero-point energy. A member may never have been made. Each ion has the lowest form that any start reached. Other isomers weren't searched for, and may lie lower. The check that follows covers only the members that are marked as within it. On 36 measured adiabatic electron affinities of transition metals' compounds (mostly oxides and carbonyls, with only two halides), ωB97M-V is off by a mean of 0.20 eV (9.8%), which passes the limit of 12% that was set beforehand, as do its trends."], "members": [{"member": "FeI", "note": "The methods disagree on the spin of FeI: the quartet is lower in ωB97M-V, by up to 0.26 eV. The relaxed FeI is taken as the sextet in every method.", "ωB97M-V": 1.91, "PBE0-D3(BJ)": 1.67, "r²SCAN-D4": 1.83, "B2GP-PLYP-D3(BJ)": 1.61, "CCSD(T)": 1.77}, {"member": "FeI2", "ωB97M-V": 2.51, "PBE0-D3(BJ)": 2.24, "r²SCAN-D4": 2.35, "B2GP-PLYP-D3(BJ)": 2.46, "CCSD(T)": 2.28}, {"member": "FeI3", "note": "ωB97M-V is 0.43 eV from CCSD(T) for this value, so the main value is unsure.", "ωB97M-V": 4.51, "PBE0-D3(BJ)": 4.06, "r²SCAN-D4": 3.61, "B2GP-PLYP-D3(BJ)": 4.2, "CCSD(T)": 4.07}], "agreement": {"margin": 0.05, "all methods": {"on_each_member's_sign": {"agree": 3, "disagree": 0}, "on_each_pair's_order": {"agree": 3, "disagree": 0}}, "PBE0-D3(BJ) against ωB97M-V": {"on_each_member's_sign": {"agree": 3, "disagree": 0}, "on_each_pair's_order": {"agree": 3, "disagree": 0}, "mean_difference": -0.32, "mean_absolute_difference_as_percent_of_the_mean_size": 10.8, "mean_absolute_difference_in_changes_between_members_as_percent_of_their_mean_size": 8.1}, "r²SCAN-D4 against ωB97M-V": {"on_each_member's_sign": {"agree": 3, "disagree": 0}, "on_each_pair's_order": {"agree": 3, "disagree": 0}, "mean_difference": -0.38, "mean_absolute_difference_as_percent_of_the_mean_size": 12.8, "mean_absolute_difference_in_changes_between_members_as_percent_of_their_mean_size": 31.5}, "B2GP-PLYP-D3(BJ) against ωB97M-V": {"on_each_member's_sign": {"agree": 3, "disagree": 0}, "on_each_pair's_order": {"agree": 3, "disagree": 0}, "mean_difference": -0.22, "mean_absolute_difference_as_percent_of_the_mean_size": 7.4, "mean_absolute_difference_in_changes_between_members_as_percent_of_their_mean_size": 10.0}, "CCSD(T) against ωB97M-V": {"on_each_member's_sign": {"agree": 3, "disagree": 0}, "on_each_pair's_order": {"agree": 3, "disagree": 0}, "mean_difference": -0.27, "mean_absolute_difference_as_percent_of_the_mean_size": 9.1, "mean_absolute_difference_in_changes_between_members_as_percent_of_their_mean_size": 11.5}}}, {"quantity": "the peak of the total cross section for ionisation by electrons, in Å²", "methods_and_checks": ["The binary-encounter-Bethe (BEB) model, on PySCF's Hartree–Fock orbitals with its threshold moved to DFT's ionisation energy, or on G₀W₀'s levels from ωB97X-D3(BJ). Both have core potentials beyond Ne. On 1 measured peak cross section of a transition metal's compound, BEB on Hartree–Fock's levels is off by 0.30 Å² (2.0%), but that is too few to judge."], "members": [{"member": "FeI", "note": "The methods disagree on the spin of FeI: the quartet is lower in ωB97M-V, by up to 0.26 eV. The relaxed FeI is taken as the sextet in every method.", "BEB on Hartree–Fock's levels": 9.45, "BEB on G₀W₀'s levels": 9.87}, {"member": "FeI2", "BEB on Hartree–Fock's levels": 13.5, "BEB on G₀W₀'s levels": 14.3}, {"member": "FeI3", "BEB on Hartree–Fock's levels": 17.6, "BEB on G₀W₀'s levels": 19.4}], "agreement": {"BEB on G₀W₀'s levels against BEB on Hartree–Fock's levels": {"on_each_member's_sign": {"agree": 3, "disagree": 0}, "on_each_pair's_order": {"agree": 3, "disagree": 0}, "mean_difference": 1.01, "mean_absolute_difference_as_percent_of_the_mean_size": 7.4, "mean_absolute_difference_in_changes_between_members_as_percent_of_their_mean_size": 16.9}}}, {"quantity": "the mean static electronic polarisability, in Å³", "methods_and_checks": ["ωB97M-V without its VV10 term, in PySCF, with all electrons in x2c-TZVPPall and diffuse functions. The polarisability is the electronic part alone, from the dipole in small static fields. The check that follows covers only the members that are marked as within it. On 16 measured polarisabilities (of hydrides, halides, three metallocenes and OsO4), ωB97M-V is off by a mean of 0.31 Å³ (3.6%), which passes the limit of 6% that was set beforehand, as do its trends."], "members": [{"member": "FeI", "note": "The methods disagree on the spin of FeI: the quartet is lower in ωB97M-V, by up to 0.26 eV. The relaxed FeI is taken as the sextet in every method.", "ωB97M-V": 11.8}, {"member": "FeI2", "ωB97M-V": 15.0}, {"member": "FeI3", "ωB97M-V": 23.2}]}]}